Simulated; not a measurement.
{"formula": "Na4P4O12·4H2O", "space_group": "P2_1/c", "property": "band gap", "method": {"name": "HSE06, without phonons or spin–orbit coupling, but for the values that name the coupling", "program": "dft"}, "notes": ["The remaining notes are on the crystal's structure and ground state.", "A real form can lie above another if it is made at high pressure or temperature. DFT can also misrank two forms, as r²SCAN puts rutile above anatase, and hcp Co above bcc."], "caution": "The crystal's structure or ground state is in some doubt; see the notes after the results.", "values": {"band_gap_eV": 7.19, "gap_type": "direct", "valence_top_at": "Γ", "conduction_bottom_at": "Γ", "least_direct_gap_eV": 7.19, "band_gap_with_spin_orbit_eV": 7.19}, "structure": {"cell": {"a": 6.13, "b": 12.277, "c": 9.655, "beta": 92.01}, "sites": [["Na", "4e", 0.0644, 0.1254, 0.4257], ["Na", "4e", 0.2582, 0.0614, 0.029], ["H", "4e", 0.0091, 0.5798, 0.716], ["H", "4e", 0.0777, 0.703, 0.3581], ["H", "4e", 0.1332, 0.6524, 0.6118], ["H", "4e", 0.1665, 0.2246, 0.1602], ["P", "4e", 0.401, 0.0043, 0.6889], ["P", "4e", 0.4559, 0.6796, 0.9907], ["O", "4e", 0.0485, 0.1835, 0.2006], ["O", "4e", 0.0545, 0.5843, 0.6212], ["O", "4e", 0.1793, 0.0213, 0.6229], ["O", "4e", 0.2351, 0.7272, 0.0072], ["O", "4e", 0.3487, 0.2504, 0.5201], ["O", "4e", 0.4308, 0.5087, 0.3403], ["O", "4e", 0.4355, 0.5996, 0.8587], ["O", "4e", 0.4809, 0.0988, 0.3822]], "relaxed_in": "r²SCAN", "starting_structure": "a measured one from the Crystallography Open Database"}, "ground_state": {"method": "r²SCAN", "program": "dft", "energy_above_hull_meV_per_atom": 32, "band_gap_eV": 6.01, "magnetic_order": "none"}, "notes_on_the_results": {"notes": ["Spin–orbit coupling doesn't change the gap in r²SCAN on this structure, and so is taken not to change HSE06's.", "The remaining notes are on the crystal's structure and ground state.", "The crystal lies 32 meV per atom above another structure of this formula, a measured one (COD 8000213) in space group P2_1/c too but with its atoms arranged differently."], "on_the_method": {"known_error": "In our tests on 19 crystals other than halides to which it gave over 6 eV, HSE06 missed the measured gap, mostly an edge of absorption, by 0.65 eV on average, and was usually too narrow."}}, "run_times": {"this_property": ["HSE06 single point with band energies (64 atoms, 12 k-points, bands at 6 k-points): 56 s on 32 vCPUs (Intel Xeon).", "r²SCAN+SOC single point with band energies (64 atoms, 12 k-points, with a search for the band edges over many further k-points): 73 s on 16 vCPUs (Intel Xeon).", "Together these used 49 vCPU-minutes.", "Of these, the runs added for a study of the band edges with spin–orbit coupling (methods run: r²SCAN+SOC) used 19 vCPU-minutes.", "A calculation may also rest on runs that weren't added for it."]}}